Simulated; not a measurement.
{"series": "Quadrupole couplings: single H atoms in oxygen vacancies in amorphous Ga–Zn oxide (Ga:Zn = 1:2)", "what_changes": "the site", "about": "These values are gathered from the members' own records, and the series may have further members that aren't given here. A pair of members is compared in the methods that have both. The methods disagree on it if two put it in opposite orders, each by more than any stated margin, and it's otherwise too close to tell if one is within that margin. Signs are counted likewise. A percentage is null where the mean size is within the margin. Agreement between methods doesn't show that they're right.", "quantities": [{"quantity": "the size of ⁷¹Ga's C_Q at a metal with a share of the trapped electrons at charge −1 (with two electrons trapped on metals), in MHz", "methods_and_checks": ["Plane-wave PAW DFT in VASP 6.6.1, with the potentials In_d, Ga_d_GW, Zn, O and H, at 450 eV, in a periodic amorphous cell of about 72 metal atoms, made self-consistent at the one k-point (¼, ¼, ¼). Each run begins with a rough one in PBEsol, which in a charged cell gives a BRMIX warning, as it starts from neutral atoms. Every run is a single point at a structure that r²SCAN relaxed in our DFT code, in a cell that a learned potential had quenched. A defect's structure is a minimum from a search about one site. It needn't be the lowest there, nor its charge the stable one. The cell has one defect for about 100 O, and a uniform background cancels any charge. Its O are matched to the perfect film's by the least movement, which also names any vacant site, and a distance from the defect is from the nearest of that site and its H. r²SCAN and LAK are meta-GGAs, and HSE06 is a screened hybrid. A quadrupole coupling, as NMR sees it, is C_Q = eQV_zz/h, where V_zz is the largest principal value in size of the electric field gradient at the nucleus, with the atoms at rest and no spin. η is that tensor's asymmetry, from 0 to 1, and near 1 the sign of C_Q means little. Phys. 116, 1328, 2018), the last good to 8%. The cores are frozen, so their polarisation is left out. The atoms described are any H, any hydroxyl's O, the nearest metal to any H on metal and, where electrons are trapped, the nearby metal or pair of metals whose spheres gain most s electrons in r²SCAN. Beside an H, those must also match the metals that hold the electrons in our DFT code. If that leaves no O or no metal, the most changed one is added, which is that within 4 Å whose 1s level the defect moves most, up or down. In, Ga and Zn count as bonded to O within 2.65, 2.35 and 2.5 Å, and to H within 2.45, 2.2 and 2.25, and H to O within 1.3. Against PySCF's r²SCAN with all electrons in 11 small molecules, the gradients at In, Ga and Zn were on average 10 to 12% too small with the usual potentials, and 2 to 4% with semicore ones, which free the next s and p shells. With either they were about 4% too small at O, and 3% too large at H. In four cells of amorphous InGaZnO₄, semicore potentials raised In's by 10%, Ga's by 9% and Zn's by 4%. No value here is corrected for that. In five defects' cells with the usual potentials, a cutoff of 600 eV or four k-points moved an element's in r²SCAN by under 1% on average. No larger cell was tried, and no second code has repeated a film. Against seven measured couplings of Zn, Ga and O in crystalline oxides and hydroxides, r²SCAN's median miss was 20%, which misses our bar of 15%, LAK's 20% and HSE06's 18%. r²SCAN's were 20 to 26% too small at three Ga, 43% at the one Zn, and up to 17% too large at three O. With semicore potentials, which we tried afterwards, its median miss was 18%. We found none at In or H, or in a film."], "members": [{"member": "cell 1, site 117, Ga 14 (3 O)", "note": "Its form lies over another that a wider search found at its site. Its form is of a sort that in HSE06 is almost never as stable as charge +1, except in Ga-rich films with no In.", "r²SCAN": 27.5, "LAK": 28.9}, {"member": "cell 1, site 123, from a later search, Ga 15 (3 O)", "note": "Its form is shallow in r²SCAN, and may ionise in a larger cell. Its form is of a sort that in HSE06 is almost never as stable as charge +1, except in Ga-rich films with no In.", "r²SCAN": 28.0, "LAK": 29.4, "HSE06": 29.6}, {"member": "cell 1, site 154, Ga 14 (3 O)", "note": "Its form is of a sort that in HSE06 is almost never as stable as charge +1, except in Ga-rich films with no In.", "r²SCAN": 25.2, "LAK": 25.9, "HSE06": 26.3}, {"member": "cell 2, site 108, Ga 19 (3 O)", "note": "Its form leaves a lasting rearrangement of the film. Its form is of a sort that in HSE06 is almost never as stable as charge +1, except in Ga-rich films with no In.", "r²SCAN": 24.2, "LAK": 25.5, "HSE06": 25.6}, {"member": "cell 2, site 131, Ga 2 (3 O and 1 H)", "note": "Its form lies over another that a wider search found at its site. Its form is of a sort that in HSE06 is almost never as stable as charge +1, except in Ga-rich films with no In.", "r²SCAN": 32.5, "LAK": 34.0, "HSE06": 34.1}, {"member": "cell 2, site 131, Ga 23 (3 O)", "note": "Its form lies over another that a wider search found at its site. Its form is of a sort that in HSE06 is almost never as stable as charge +1, except in Ga-rich films with no In.", "r²SCAN": 19.5, "LAK": 20.8}, {"member": "cell 3, site 124, Ga 17 (3 O)", "note": "Its form is of a sort that in HSE06 is almost never as stable as charge +1, except in Ga-rich films with no In.", "r²SCAN": 27.1, "LAK": 28.7, "HSE06": 28.2}, {"member": "cell 4, site 120, Ga 17 (3 O)", "note": "Its form is shallow in r²SCAN, and may ionise in a larger cell. Its form leaves a lasting rearrangement of the film. Its form lies over another that a wider search found at its site. Its form is of a sort that in HSE06 is almost never as stable as charge +1, except in Ga-rich films with no In.", "r²SCAN": 20.9, "LAK": 22.3, "HSE06": 23.3}, {"member": "cell 4, site 75, Ga 3 (3 O)", "note": "Its form is of a sort that in HSE06 is almost never as stable as charge +1, except in Ga-rich films with no In.", "r²SCAN": 21.5, "LAK": 22.7, "HSE06": 22.3}, {"member": "cell 4, site 75, Ga 6 (3 O)", "note": "Its form is of a sort that in HSE06 is almost never as stable as charge +1, except in Ga-rich films with no In.", "r²SCAN": 25.6, "LAK": 26.7, "HSE06": 27.0}, {"member": "cell 5, site 113, Ga 22 (3 O)", "note": "Its form lies over another that a wider search found at its site. Its form is of a sort that in HSE06 is almost never as stable as charge +1, except in Ga-rich films with no In.", "r²SCAN": 28.3, "LAK": 29.9, "HSE06": 29.5}, {"member": "cell 5, site 116, Ga 1 (3 O)", "note": "Its form lies over another that a wider search found at its site. Its form is of a sort that in HSE06 is almost never as stable as charge +1, except in Ga-rich films with no In.", "r²SCAN": 27.4, "LAK": 28.8, "HSE06": 28.9}, {"member": "cell 5, site 138, Ga 2 (4 O)", "note": "Its form is of a sort that in HSE06 is almost never as stable as charge +1, except in Ga-rich films with no In.", "r²SCAN": 16.5, "LAK": 17.5, "HSE06": 17.2}, {"member": "cell 6, site 126, Ga 13 (2 O)", "note": "Its form leaves a lasting rearrangement of the film. Its form is of a sort that in HSE06 is almost never as stable as charge +1, except in Ga-rich films with no In.", "r²SCAN": 47.9, "LAK": 48.8, "HSE06": 48.8}, {"member": "cell 6, site 147, Ga 21 (3 O)", "note": "Its form is of a sort that in HSE06 is almost never as stable as charge +1, except in Ga-rich films with no In.", "LAK": 21.9, "HSE06": 21.7}, {"member": "cell 6, site 73, Ga 17 (3 O)", "note": "Its form lies over another that a wider search found at its site. Its form is of a sort that in HSE06 is almost never as stable as charge +1, except in Ga-rich films with no In.", "r²SCAN": 22.1, "LAK": 23.1, "HSE06": 23.2}, {"note": "Its form is shallow in r²SCAN, and may ionise in a larger cell. Its form is of a sort that in HSE06 is almost never as stable as charge +1, except in Ga-rich films with no In."}, {"note": "Its form is shallow in r²SCAN, and may ionise in a larger cell. Its form is of a sort that in HSE06 is almost never as stable as charge +1, except in Ga-rich films with no In."}]}, {"quantity": "the size of ⁷¹Ga's C_Q at the nearest metal to an H on metal at charge −1 (with two electrons trapped on metals), in MHz", "methods_and_checks": ["Plane-wave PAW DFT in VASP 6.6.1, with the potentials In_d, Ga_d_GW, Zn, O and H, at 450 eV, in a periodic amorphous cell of about 72 metal atoms, made self-consistent at the one k-point (¼, ¼, ¼). Each run begins with a rough one in PBEsol, which in a charged cell gives a BRMIX warning, as it starts from neutral atoms. Every run is a single point at a structure that r²SCAN relaxed in our DFT code, in a cell that a learned potential had quenched. A defect's structure is a minimum from a search about one site. It needn't be the lowest there, nor its charge the stable one. The cell has one defect for about 100 O, and a uniform background cancels any charge. Its O are matched to the perfect film's by the least movement, which also names any vacant site, and a distance from the defect is from the nearest of that site and its H. r²SCAN and LAK are meta-GGAs, and HSE06 is a screened hybrid. A quadrupole coupling, as NMR sees it, is C_Q = eQV_zz/h, where V_zz is the largest principal value in size of the electric field gradient at the nucleus, with the atoms at rest and no spin. η is that tensor's asymmetry, from 0 to 1, and near 1 the sign of C_Q means little. Phys. 116, 1328, 2018), the last good to 8%. The cores are frozen, so their polarisation is left out. The atoms described are any H, any hydroxyl's O, the nearest metal to any H on metal and, where electrons are trapped, the nearby metal or pair of metals whose spheres gain most s electrons in r²SCAN. Beside an H, those must also match the metals that hold the electrons in our DFT code. If that leaves no O or no metal, the most changed one is added, which is that within 4 Å whose 1s level the defect moves most, up or down. In, Ga and Zn count as bonded to O within 2.65, 2.35 and 2.5 Å, and to H within 2.45, 2.2 and 2.25, and H to O within 1.3. Against PySCF's r²SCAN with all electrons in 11 small molecules, the gradients at In, Ga and Zn were on average 10 to 12% too small with the usual potentials, and 2 to 4% with semicore ones, which free the next s and p shells. With either they were about 4% too small at O, and 3% too large at H. In four cells of amorphous InGaZnO₄, semicore potentials raised In's by 10%, Ga's by 9% and Zn's by 4%. No value here is corrected for that. In five defects' cells with the usual potentials, a cutoff of 600 eV or four k-points moved an element's in r²SCAN by under 1% on average. No larger cell was tried, and no second code has repeated a film. Against seven measured couplings of Zn, Ga and O in crystalline oxides and hydroxides, r²SCAN's median miss was 20%, which misses our bar of 15%, LAK's 20% and HSE06's 18%. r²SCAN's were 20 to 26% too small at three Ga, 43% at the one Zn, and up to 17% too large at three O. With semicore potentials, which we tried afterwards, its median miss was 18%. We found none at In or H, or in a film."], "members": [{"member": "cell 1, site 117, Ga 16 (3 O and 1 H)", "note": "Its form lies over another that a wider search found at its site. Its form is of a sort that in HSE06 is almost never as stable as charge +1, except in Ga-rich films with no In.", "r²SCAN": 25.1, "LAK": 25.0, "HSE06": 25.7}, {"member": "cell 1, site 123, Ga 15 (4 O and 1 H)", "note": "Its form lies over another that a wider search found at its site. Its form is of a sort that in HSE06 is almost never as stable as charge +1, except in Ga-rich films with no In.", "r²SCAN": 25.6, "LAK": 26.0, "HSE06": 26.1}, {"member": "cell 1, site 154, Ga 20 (3 O and 1 H)", "note": "Its form is of a sort that in HSE06 is almost never as stable as charge +1, except in Ga-rich films with no In.", "r²SCAN": 14.3, "LAK": 14.3, "HSE06": 15.2}, {"member": "cell 2, site 108, Ga 17 (3 O and 1 H)", "note": "Its form leaves a lasting rearrangement of the film. Its form is of a sort that in HSE06 is almost never as stable as charge +1, except in Ga-rich films with no In.", "r²SCAN": 28.2, "LAK": 27.9, "HSE06": 28.8}, {"member": "cell 3, site 113, Ga 0 (3 O and 1 H)", "note": "Its form is of a sort that in HSE06 is almost never as stable as charge +1, except in Ga-rich films with no In.", "r²SCAN": 21.4, "LAK": 21.5, "HSE06": 21.9}, {"member": "cell 3, site 96, Ga 8 (3 O and 1 H)", "note": "Its form is shallow in r²SCAN, and may ionise in a larger cell. Its form lies over another that a wider search found at its site. Its form is of a sort that in HSE06 is almost never as stable as charge +1, except in Ga-rich films with no In.", "r²SCAN": 21.9, "LAK": 21.8, "HSE06": 22.7}, {"member": "cell 5, site 116, Ga 13 (3 O and 1 H)", "note": "Its form lies over another that a wider search found at its site. Its form is of a sort that in HSE06 is almost never as stable as charge +1, except in Ga-rich films with no In.", "r²SCAN": 27.0, "LAK": 27.2, "HSE06": 27.8}, {"member": "cell 7, site 107, Ga 7 (3 O and 1 H)", "note": "Its form is of a sort that in HSE06 is almost never as stable as charge +1, except in Ga-rich films with no In.", "r²SCAN": 14.1, "LAK": 14.0, "HSE06": 14.5}, {"note": "Its form is shallow in r²SCAN, and may ionise in a larger cell. Its form is of a sort that in HSE06 is almost never as stable as charge +1, except in Ga-rich films with no In."}, {"member": "cell 7, site 140, Ga 9 (3 O and 1 H)", "note": "Its form lies over another that a wider search found at its site. Its form is of a sort that in HSE06 is almost never as stable as charge +1, except in Ga-rich films with no In.", "r²SCAN": 11.6, "LAK": 11.6, "HSE06": 12.4}]}, {"quantity": "the size of ⁷¹Ga's C_Q at the nearest metal to an H on metal at charge +1, in MHz", "methods_and_checks": ["Plane-wave PAW DFT in VASP 6.6.1, with the potentials In_d, Ga_d_GW, Zn, O and H, at 450 eV, in a periodic amorphous cell of about 72 metal atoms, made self-consistent at the one k-point (¼, ¼, ¼). Each run begins with a rough one in PBEsol, which in a charged cell gives a BRMIX warning, as it starts from neutral atoms. Every run is a single point at a structure that r²SCAN relaxed in our DFT code, in a cell that a learned potential had quenched. A defect's structure is a minimum from a search about one site. It needn't be the lowest there, nor its charge the stable one. The cell has one defect for about 100 O, and a uniform background cancels any charge. Its O are matched to the perfect film's by the least movement, which also names any vacant site, and a distance from the defect is from the nearest of that site and its H. r²SCAN and LAK are meta-GGAs, and HSE06 is a screened hybrid. A quadrupole coupling, as NMR sees it, is C_Q = eQV_zz/h, where V_zz is the largest principal value in size of the electric field gradient at the nucleus, with the atoms at rest and no spin. η is that tensor's asymmetry, from 0 to 1, and near 1 the sign of C_Q means little. Phys. 116, 1328, 2018), the last good to 8%. The cores are frozen, so their polarisation is left out. The atoms described are any H, any hydroxyl's O, the nearest metal to any H on metal and, where electrons are trapped, the nearby metal or pair of metals whose spheres gain most s electrons in r²SCAN. Beside an H, those must also match the metals that hold the electrons in our DFT code. If that leaves no O or no metal, the most changed one is added, which is that within 4 Å whose 1s level the defect moves most, up or down. In, Ga and Zn count as bonded to O within 2.65, 2.35 and 2.5 Å, and to H within 2.45, 2.2 and 2.25, and H to O within 1.3. Against PySCF's r²SCAN with all electrons in 11 small molecules, the gradients at In, Ga and Zn were on average 10 to 12% too small with the usual potentials, and 2 to 4% with semicore ones, which free the next s and p shells. With either they were about 4% too small at O, and 3% too large at H. In four cells of amorphous InGaZnO₄, semicore potentials raised In's by 10%, Ga's by 9% and Zn's by 4%. No value here is corrected for that. In five defects' cells with the usual potentials, a cutoff of 600 eV or four k-points moved an element's in r²SCAN by under 1% on average. No larger cell was tried, and no second code has repeated a film. Against seven measured couplings of Zn, Ga and O in crystalline oxides and hydroxides, r²SCAN's median miss was 20%, which misses our bar of 15%, LAK's 20% and HSE06's 18%. r²SCAN's were 20 to 26% too small at three Ga, 43% at the one Zn, and up to 17% too large at three O. With semicore potentials, which we tried afterwards, its median miss was 18%. We found none at In or H, or in a film."], "members": [{"member": "cell 1, site 117, Ga 16 (3 O and 1 H)", "note": "Its form leaves a lasting rearrangement of the film.", "r²SCAN": 19.6, "LAK": 19.5, "HSE06": 20.3}, {"member": "cell 1, site 123, Ga 15 (4 O and 1 H)", "r²SCAN": 16.0, "LAK": 16.1, "HSE06": 16.4}, {"member": "cell 1, site 154, Ga 14 (3 O and 1 H)", "r²SCAN": 35.1, "LAK": 35.1, "HSE06": 35.9}, {"member": "cell 2, site 108, Ga 17 (3 O and 1 H)", "note": "Its form leaves a lasting rearrangement of the film.", "r²SCAN": 28.6, "LAK": 28.4, "HSE06": 29.3}, {"member": "cell 2, site 131, Ga 23 (3 O and 1 H)", "note": "Its form leaves a lasting rearrangement of the film.", "r²SCAN": 8.6, "LAK": 8.5, "HSE06": 9.2}, {"member": "cell 3, site 124, Ga 17 (3 O and 1 H)", "r²SCAN": 12.2, "LAK": 12.2, "HSE06": 12.7}, {"member": "cell 4, site 75, Ga 3 (3 O and 1 H)", "note": "Its form leaves a lasting rearrangement of the film.", "r²SCAN": 22.9, "LAK": 22.8, "HSE06": 23.9}, {"member": "cell 5, site 113, Ga 22 (3 O and 1 H)", "r²SCAN": 16.8, "LAK": 16.8, "HSE06": 17.3}, {"member": "cell 5, site 116, Ga 13 (4 O and 1 H)", "r²SCAN": 24.8, "LAK": 24.9, "HSE06": 25.9}, {"member": "cell 5, site 138, Ga 2 (4 O and 1 H)", "r²SCAN": 13.2, "LAK": 13.7, "HSE06": 13.4}, {"member": "cell 6, site 126, Ga 13 (3 O and 1 H)", "r²SCAN": 18.5, "LAK": 18.6, "HSE06": 19.0}, {"member": "cell 6, site 147, Ga 21 (3 O and 1 H)", "r²SCAN": 16.5, "LAK": 16.4, "HSE06": 17.2}, {"member": "cell 6, site 73, Ga 17 (3 O and 1 H)", "r²SCAN": 11.5, "LAK": 11.5, "HSE06": 12.3}, {"member": "cell 7, site 107, Ga 7 (3 O and 1 H)", "note": "Its form leaves a lasting rearrangement of the film.", "r²SCAN": 9.6, "LAK": 9.6, "HSE06": 10.2}, {"r²SCAN": 9.8, "LAK": 9.7, "HSE06": 10.0}, {"member": "cell 7, site 140, Ga 9 (3 O and 1 H)", "r²SCAN": 9.8, "LAK": 9.7, "HSE06": 10.5}], "agreement": {"margin": 0.2, "all methods": {"on_each_member's_sign": {"agree": 16, "disagree": 0}, "on_each_pair's_order": {"agree": 116, "disagree": 0, "too_close_to_tell": 4}}, "LAK against r²SCAN": {"on_each_member's_sign": {"agree": 16, "disagree": 0}, "on_each_pair's_order": {"agree": 117, "disagree": 0, "too_close_to_tell": 3}, "mean_difference": 0.0, "mean_absolute_difference_as_percent_of_the_mean_size": 0.6, "mean_absolute_difference_in_changes_between_members_as_percent_of_their_mean_size": 1.8}, "HSE06 against r²SCAN": {"on_each_member's_sign": {"agree": 16, "disagree": 0}, "on_each_pair's_order": {"agree": 116, "disagree": 0, "too_close_to_tell": 4}, "mean_difference": 0.625, "mean_absolute_difference_as_percent_of_the_mean_size": 3.7, "mean_absolute_difference_in_changes_between_members_as_percent_of_their_mean_size": 3.3}}}, {"quantity": "the size of ²H's C_Q at an H on metal at charge −1 (with two electrons trapped on metals), in MHz", "methods_and_checks": ["Plane-wave PAW DFT in VASP 6.6.1, with the potentials In_d, Ga_d_GW, Zn, O and H, at 450 eV, in a periodic amorphous cell of about 72 metal atoms, made self-consistent at the one k-point (¼, ¼, ¼). Each run begins with a rough one in PBEsol, which in a charged cell gives a BRMIX warning, as it starts from neutral atoms. Every run is a single point at a structure that r²SCAN relaxed in our DFT code, in a cell that a learned potential had quenched. A defect's structure is a minimum from a search about one site. It needn't be the lowest there, nor its charge the stable one. The cell has one defect for about 100 O, and a uniform background cancels any charge. Its O are matched to the perfect film's by the least movement, which also names any vacant site, and a distance from the defect is from the nearest of that site and its H. r²SCAN and LAK are meta-GGAs, and HSE06 is a screened hybrid. A quadrupole coupling, as NMR sees it, is C_Q = eQV_zz/h, where V_zz is the largest principal value in size of the electric field gradient at the nucleus, with the atoms at rest and no spin. η is that tensor's asymmetry, from 0 to 1, and near 1 the sign of C_Q means little. Phys. 116, 1328, 2018), the last good to 8%. The cores are frozen, so their polarisation is left out. The atoms described are any H, any hydroxyl's O, the nearest metal to any H on metal and, where electrons are trapped, the nearby metal or pair of metals whose spheres gain most s electrons in r²SCAN. Beside an H, those must also match the metals that hold the electrons in our DFT code. If that leaves no O or no metal, the most changed one is added, which is that within 4 Å whose 1s level the defect moves most, up or down. In, Ga and Zn count as bonded to O within 2.65, 2.35 and 2.5 Å, and to H within 2.45, 2.2 and 2.25, and H to O within 1.3. Against PySCF's r²SCAN with all electrons in 11 small molecules, the gradients at In, Ga and Zn were on average 10 to 12% too small with the usual potentials, and 2 to 4% with semicore ones, which free the next s and p shells. With either they were about 4% too small at O, and 3% too large at H. In four cells of amorphous InGaZnO₄, semicore potentials raised In's by 10%, Ga's by 9% and Zn's by 4%. No value here is corrected for that. In five defects' cells with the usual potentials, a cutoff of 600 eV or four k-points moved an element's in r²SCAN by under 1% on average. No larger cell was tried, and no second code has repeated a film. Against seven measured couplings of Zn, Ga and O in crystalline oxides and hydroxides, r²SCAN's median miss was 20%, which misses our bar of 15%, LAK's 20% and HSE06's 18%. r²SCAN's were 20 to 26% too small at three Ga, 43% at the one Zn, and up to 17% too large at three O. With semicore potentials, which we tried afterwards, its median miss was 18%. We found none at In or H, or in a film."], "members": [{"note": "Its form lies over another that a wider search found at its site. Its form is of a sort that in HSE06 is almost never as stable as charge +1, except in Ga-rich films with no In.", "HSE06": 0.08}, {"note": "Its form lies over another that a wider search found at its site. Its form is of a sort that in HSE06 is almost never as stable as charge +1, except in Ga-rich films with no In.", "r²SCAN": 0.089, "LAK": 0.092, "HSE06": 0.092}, {"note": "Its form is shallow in r²SCAN, and may ionise in a larger cell. Its form is of a sort that in HSE06 is almost never as stable as charge +1, except in Ga-rich films with no In.", "r²SCAN": 0.028, "LAK": 0.029, "HSE06": 0.03}, {"note": "Its form is of a sort that in HSE06 is almost never as stable as charge +1, except in Ga-rich films with no In.", "r²SCAN": 0.08, "LAK": 0.083, "HSE06": 0.083}, {"note": "Its form leaves a lasting rearrangement of the film. Its form is of a sort that in HSE06 is almost never as stable as charge +1, except in Ga-rich films with no In.", "r²SCAN": 0.08, "LAK": 0.083, "HSE06": 0.081}, {"note": "Its form lies over another that a wider search found at its site. Its form is of a sort that in HSE06 is almost never as stable as charge +1, except in Ga-rich films with no In.", "r²SCAN": 0.051, "LAK": 0.053, "HSE06": 0.053}, {"note": "Its form is shallow in r²SCAN, and may ionise in a larger cell. Its form lies over another that a wider search found at its site. Its form is of a sort that in HSE06 is almost never as stable as charge +1, except in Ga-rich films with no In.", "r²SCAN": 0.05, "LAK": 0.052, "HSE06": 0.052}, {"note": "Its form is shallow in r²SCAN, and may ionise in a larger cell. Its form lies over another that a wider search found at its site. Its form is of a sort that in HSE06 is almost never as stable as charge +1, except in Ga-rich films with no In.", "r²SCAN": 0.067, "LAK": 0.069, "HSE06": 0.07}, {"note": "Its form is of a sort that in HSE06 is almost never as stable as charge +1, except in Ga-rich films with no In.", "r²SCAN": 0.08, "LAK": 0.083, "HSE06": 0.081}, {"note": "Its form is of a sort that in HSE06 is almost never as stable as charge +1, except in Ga-rich films with no In.", "r²SCAN": 0.072, "LAK": 0.074, "HSE06": 0.074}, {"note": "Its form is shallow in r²SCAN, and may ionise in a larger cell. Its form lies over another that a wider search found at its site. Its form is of a sort that in HSE06 is almost never as stable as charge +1, except in Ga-rich films with no In.", "r²SCAN": 0.066, "LAK": 0.068, "HSE06": 0.067}, {"note": "Its form lies over another that a wider search found at its site. Its form is of a sort that in HSE06 is almost never as stable as charge +1, except in Ga-rich films with no In.", "r²SCAN": 0.067, "LAK": 0.069, "HSE06": 0.068}, {"note": "Its form is shallow in r²SCAN, and may ionise in a larger cell. Its form leaves a lasting rearrangement of the film. Its form lies over another that a wider search found at its site. Its form is of a sort that in HSE06 is almost never as stable as charge +1, except in Ga-rich films with no In.", "r²SCAN": 0.067, "LAK": 0.069, "HSE06": 0.07}, {"note": "Its form is of a sort that in HSE06 is almost never as stable as charge +1, except in Ga-rich films with no In.", "r²SCAN": 0.047, "LAK": 0.049, "HSE06": 0.048}, {"note": "Its form lies over another that a wider search found at its site. Its form is of a sort that in HSE06 is almost never as stable as charge +1, except in Ga-rich films with no In.", "r²SCAN": 0.068, "LAK": 0.07, "HSE06": 0.069}, {"note": "Its form lies over another that a wider search found at its site. Its form is of a sort that in HSE06 is almost never as stable as charge +1, except in Ga-rich films with no In.", "r²SCAN": 0.076, "HSE06": 0.077}, {"note": "Its form is of a sort that in HSE06 is almost never as stable as charge +1, except in Ga-rich films with no In.", "r²SCAN": 0.076, "HSE06": 0.077}, {"note": "Its form leaves a lasting rearrangement of the film. Its form is of a sort that in HSE06 is almost never as stable as charge +1, except in Ga-rich films with no In.", "LAK": 0.063, "HSE06": 0.063}, {"note": "Its form is of a sort that in HSE06 is almost never as stable as charge +1, except in Ga-rich films with no In.", "r²SCAN": 0.051, "LAK": 0.052, "HSE06": 0.051}, {"note": "Its form lies over another that a wider search found at its site. Its form is of a sort that in HSE06 is almost never as stable as charge +1, except in Ga-rich films with no In.", "r²SCAN": 0.063, "LAK": 0.065, "HSE06": 0.065}, {"note": "Its form is of a sort that in HSE06 is almost never as stable as charge +1, except in Ga-rich films with no In.", "r²SCAN": 0.07, "LAK": 0.073, "HSE06": 0.072}, {"note": "Its form is shallow in r²SCAN, and may ionise in a larger cell. Its form is of a sort that in HSE06 is almost never as stable as charge +1, except in Ga-rich films with no In."}, {"note": "Its form lies over another that a wider search found at its site. Its form is of a sort that in HSE06 is almost never as stable as charge +1, except in Ga-rich films with no In.", "r²SCAN": 0.073, "LAK": 0.075, "HSE06": 0.076}]}, {"quantity": "the size of ²H's C_Q at an H on metal at charge +1, in MHz", "methods_and_checks": ["Plane-wave PAW DFT in VASP 6.6.1, with the potentials In_d, Ga_d_GW, Zn, O and H, at 450 eV, in a periodic amorphous cell of about 72 metal atoms, made self-consistent at the one k-point (¼, ¼, ¼). Each run begins with a rough one in PBEsol, which in a charged cell gives a BRMIX warning, as it starts from neutral atoms. Every run is a single point at a structure that r²SCAN relaxed in our DFT code, in a cell that a learned potential had quenched. A defect's structure is a minimum from a search about one site. It needn't be the lowest there, nor its charge the stable one. The cell has one defect for about 100 O, and a uniform background cancels any charge. Its O are matched to the perfect film's by the least movement, which also names any vacant site, and a distance from the defect is from the nearest of that site and its H. r²SCAN and LAK are meta-GGAs, and HSE06 is a screened hybrid. A quadrupole coupling, as NMR sees it, is C_Q = eQV_zz/h, where V_zz is the largest principal value in size of the electric field gradient at the nucleus, with the atoms at rest and no spin. η is that tensor's asymmetry, from 0 to 1, and near 1 the sign of C_Q means little. Phys. 116, 1328, 2018), the last good to 8%. The cores are frozen, so their polarisation is left out. The atoms described are any H, any hydroxyl's O, the nearest metal to any H on metal and, where electrons are trapped, the nearby metal or pair of metals whose spheres gain most s electrons in r²SCAN. Beside an H, those must also match the metals that hold the electrons in our DFT code. If that leaves no O or no metal, the most changed one is added, which is that within 4 Å whose 1s level the defect moves most, up or down. In, Ga and Zn count as bonded to O within 2.65, 2.35 and 2.5 Å, and to H within 2.45, 2.2 and 2.25, and H to O within 1.3. Against PySCF's r²SCAN with all electrons in 11 small molecules, the gradients at In, Ga and Zn were on average 10 to 12% too small with the usual potentials, and 2 to 4% with semicore ones, which free the next s and p shells. With either they were about 4% too small at O, and 3% too large at H. In four cells of amorphous InGaZnO₄, semicore potentials raised In's by 10%, Ga's by 9% and Zn's by 4%. No value here is corrected for that. In five defects' cells with the usual potentials, a cutoff of 600 eV or four k-points moved an element's in r²SCAN by under 1% on average. No larger cell was tried, and no second code has repeated a film. Against seven measured couplings of Zn, Ga and O in crystalline oxides and hydroxides, r²SCAN's median miss was 20%, which misses our bar of 15%, LAK's 20% and HSE06's 18%. r²SCAN's were 20 to 26% too small at three Ga, 43% at the one Zn, and up to 17% too large at three O. With semicore potentials, which we tried afterwards, its median miss was 18%. We found none at In or H, or in a film."], "members": [{"note": "Its form leaves a lasting rearrangement of the film.", "r²SCAN": 0.056, "LAK": 0.059, "HSE06": 0.057}, {"r²SCAN": 0.075, "LAK": 0.077, "HSE06": 0.077}, {"r²SCAN": 0.076, "HSE06": 0.076}, {"note": "Its form leaves a lasting rearrangement of the film.", "r²SCAN": 0.083, "LAK": 0.087, "HSE06": 0.084}, {"note": "Its form leaves a lasting rearrangement of the film.", "r²SCAN": 0.056}, {"LAK": 0.06}, {"note": "Its form leaves a lasting rearrangement of the film.", "r²SCAN": 0.047, "LAK": 0.048, "HSE06": 0.048}, {"r²SCAN": 0.089, "LAK": 0.092, "HSE06": 0.092}, {"note": "Its form leaves a lasting rearrangement of the film.", "r²SCAN": 0.065, "LAK": 0.067, "HSE06": 0.068}, {"note": "Its form lies over another that a wider search found at its site.", "r²SCAN": 0.051, "LAK": 0.053, "HSE06": 0.053}, {"r²SCAN": 0.053, "LAK": 0.054, "HSE06": 0.055}, {"note": "Its form leaves a lasting rearrangement of the film.", "r²SCAN": 0.069, "LAK": 0.072, "HSE06": 0.072}, {"r²SCAN": 0.08, "LAK": 0.083, "HSE06": 0.081}, {"r²SCAN": 0.037, "LAK": 0.038, "HSE06": 0.038}, {"r²SCAN": 0.059}, {"r²SCAN": 0.07, "LAK": 0.072, "HSE06": 0.07}, {"r²SCAN": 0.08, "LAK": 0.083, "HSE06": 0.083}, {"r²SCAN": 0.068, "LAK": 0.071, "HSE06": 0.071}, {"note": "Its form leaves a lasting rearrangement of the film.", "r²SCAN": 0.064, "LAK": 0.067, "HSE06": 0.066}, {"r²SCAN": 0.066, "LAK": 0.069, "HSE06": 0.067}, {"r²SCAN": 0.07, "LAK": 0.072, "HSE06": 0.073}]}, {"quantity": "the size of ¹⁷O's C_Q at the most changed O within 4 Å at charge −1 (with two electrons trapped on metals), in MHz", "methods_and_checks": ["Plane-wave PAW DFT in VASP 6.6.1, with the potentials In_d, Ga_d_GW, Zn, O and H, at 450 eV, in a periodic amorphous cell of about 72 metal atoms, made self-consistent at the one k-point (¼, ¼, ¼). Each run begins with a rough one in PBEsol, which in a charged cell gives a BRMIX warning, as it starts from neutral atoms. Every run is a single point at a structure that r²SCAN relaxed in our DFT code, in a cell that a learned potential had quenched. A defect's structure is a minimum from a search about one site. It needn't be the lowest there, nor its charge the stable one. The cell has one defect for about 100 O, and a uniform background cancels any charge. Its O are matched to the perfect film's by the least movement, which also names any vacant site, and a distance from the defect is from the nearest of that site and its H. r²SCAN and LAK are meta-GGAs, and HSE06 is a screened hybrid. A quadrupole coupling, as NMR sees it, is C_Q = eQV_zz/h, where V_zz is the largest principal value in size of the electric field gradient at the nucleus, with the atoms at rest and no spin. η is that tensor's asymmetry, from 0 to 1, and near 1 the sign of C_Q means little. Phys. 116, 1328, 2018), the last good to 8%. The cores are frozen, so their polarisation is left out. The atoms described are any H, any hydroxyl's O, the nearest metal to any H on metal and, where electrons are trapped, the nearby metal or pair of metals whose spheres gain most s electrons in r²SCAN. Beside an H, those must also match the metals that hold the electrons in our DFT code. If that leaves no O or no metal, the most changed one is added, which is that within 4 Å whose 1s level the defect moves most, up or down. In, Ga and Zn count as bonded to O within 2.65, 2.35 and 2.5 Å, and to H within 2.45, 2.2 and 2.25, and H to O within 1.3. Against PySCF's r²SCAN with all electrons in 11 small molecules, the gradients at In, Ga and Zn were on average 10 to 12% too small with the usual potentials, and 2 to 4% with semicore ones, which free the next s and p shells. With either they were about 4% too small at O, and 3% too large at H. In four cells of amorphous InGaZnO₄, semicore potentials raised In's by 10%, Ga's by 9% and Zn's by 4%. No value here is corrected for that. In five defects' cells with the usual potentials, a cutoff of 600 eV or four k-points moved an element's in r²SCAN by under 1% on average. No larger cell was tried, and no second code has repeated a film. Against seven measured couplings of Zn, Ga and O in crystalline oxides and hydroxides, r²SCAN's median miss was 20%, which misses our bar of 15%, LAK's 20% and HSE06's 18%. r²SCAN's were 20 to 26% too small at three Ga, 43% at the one Zn, and up to 17% too large at three O. With semicore potentials, which we tried afterwards, its median miss was 18%. We found none at In or H, or in a film."], "members": [{"member": "cell 1, site 117, O 153 (Ga2Zn)", "note": "Its form lies over another that a wider search found at its site. Its form is of a sort that in HSE06 is almost never as stable as charge +1, except in Ga-rich films with no In.", "r²SCAN": 4.05, "LAK": 3.81, "HSE06": 4.21}, {"member": "cell 1, site 123, O 152 (GaZn3)", "note": "Its form lies over another that a wider search found at its site. Its form is of a sort that in HSE06 is almost never as stable as charge +1, except in Ga-rich films with no In.", "r²SCAN": 2.52, "LAK": 2.4, "HSE06": 2.65}, {"member": "cell 1, site 123, from a later search, O 93 (GaZn2)", "note": "Its form is shallow in r²SCAN, and may ionise in a larger cell. Its form is of a sort that in HSE06 is almost never as stable as charge +1, except in Ga-rich films with no In.", "r²SCAN": 4.25, "LAK": 4.09, "HSE06": 4.33}, {"member": "cell 1, site 154, O 126 (GaZn2)", "note": "Its form is of a sort that in HSE06 is almost never as stable as charge +1, except in Ga-rich films with no In.", "r²SCAN": 5.71, "LAK": 5.32, "HSE06": 5.9}, {"member": "cell 2, site 108, O 88 (GaZn3)", "note": "Its form leaves a lasting rearrangement of the film. Its form is of a sort that in HSE06 is almost never as stable as charge +1, except in Ga-rich films with no In.", "r²SCAN": 2.92, "LAK": 2.74, "HSE06": 3.04}, {"member": "cell 2, site 131, O 123 (Zn4)", "note": "Its form lies over another that a wider search found at its site. Its form is of a sort that in HSE06 is almost never as stable as charge +1, except in Ga-rich films with no In.", "r²SCAN": 2.81, "LAK": 2.65, "HSE06": 2.94}, {"note": "Its form is shallow in r²SCAN, and may ionise in a larger cell. Its form lies over another that a wider search found at its site. Its form is of a sort that in HSE06 is almost never as stable as charge +1, except in Ga-rich films with no In.", "r²SCAN": 4.36, "LAK": 4.08, "HSE06": 4.48}, {"note": "Its form is shallow in r²SCAN, and may ionise in a larger cell. Its form lies over another that a wider search found at its site. Its form is of a sort that in HSE06 is almost never as stable as charge +1, except in Ga-rich films with no In.", "r²SCAN": 4.23, "LAK": 3.9, "HSE06": 4.4}, {"member": "cell 3, site 113, O 83 (Zn4)", "note": "Its form is of a sort that in HSE06 is almost never as stable as charge +1, except in Ga-rich films with no In.", "r²SCAN": 1.68, "LAK": 1.6, "HSE06": 1.72}, {"member": "cell 3, site 124, O 137 (GaZn2)", "note": "Its form is of a sort that in HSE06 is almost never as stable as charge +1, except in Ga-rich films with no In.", "r²SCAN": 4.36, "LAK": 3.98, "HSE06": 4.54}, {"member": "cell 3, site 96, O 136 (GaZn3)", "note": "Its form is shallow in r²SCAN, and may ionise in a larger cell. Its form lies over another that a wider search found at its site. Its form is of a sort that in HSE06 is almost never as stable as charge +1, except in Ga-rich films with no In.", "r²SCAN": 3.19, "LAK": 3.09, "HSE06": 3.26}, {"member": "cell 4, site 104, O 124 (Zn4)", "note": "Its form lies over another that a wider search found at its site. Its form is of a sort that in HSE06 is almost never as stable as charge +1, except in Ga-rich films with no In.", "r²SCAN": 1.25, "LAK": 1.14, "HSE06": 1.3}, {"member": "cell 4, site 120, O 78 (GaZn2)", "note": "Its form is shallow in r²SCAN, and may ionise in a larger cell. Its form leaves a lasting rearrangement of the film. Its form lies over another that a wider search found at its site. Its form is of a sort that in HSE06 is almost never as stable as charge +1, except in Ga-rich films with no In.", "r²SCAN": 2.81, "LAK": 2.68, "HSE06": 2.94}, {"member": "cell 4, site 75, O 124 (Zn4)", "note": "Its form is of a sort that in HSE06 is almost never as stable as charge +1, except in Ga-rich films with no In.", "r²SCAN": 1.95, "LAK": 1.89, "HSE06": 2.04}, {"member": "cell 5, site 113, O 133 (GaZn3)", "note": "Its form lies over another that a wider search found at its site. Its form is of a sort that in HSE06 is almost never as stable as charge +1, except in Ga-rich films with no In.", "r²SCAN": 3.71, "LAK": 3.52, "HSE06": 3.84}, {"member": "cell 5, site 116, O 139 (GaZn2)", "note": "Its form lies over another that a wider search found at its site. Its form is of a sort that in HSE06 is almost never as stable as charge +1, except in Ga-rich films with no In.", "r²SCAN": 4.17, "LAK": 3.9, "HSE06": 4.31}, {"member": "cell 5, site 138, O 75 (Ga2Zn)", "note": "Its form is of a sort that in HSE06 is almost never as stable as charge +1, except in Ga-rich films with no In.", "r²SCAN": 4.59, "LAK": 4.24, "HSE06": 4.81}, {"member": "cell 6, site 126, O 136 (Zn4)", "note": "Its form leaves a lasting rearrangement of the film. Its form is of a sort that in HSE06 is almost never as stable as charge +1, except in Ga-rich films with no In.", "r²SCAN": 1.43, "LAK": 1.32, "HSE06": 1.51}, {"member": "cell 6, site 147, O 125 (GaZn3)", "note": "Its form is of a sort that in HSE06 is almost never as stable as charge +1, except in Ga-rich films with no In.", "r²SCAN": 1.55, "LAK": 1.46, "HSE06": 1.58}, {"member": "cell 6, site 73, O 150 (GaZn2)", "note": "Its form lies over another that a wider search found at its site. Its form is of a sort that in HSE06 is almost never as stable as charge +1, except in Ga-rich films with no In.", "r²SCAN": 5.65, "LAK": 5.21, "HSE06": 5.84}, {"member": "cell 7, site 107, O 132 (Zn4)", "note": "Its form is of a sort that in HSE06 is almost never as stable as charge +1, except in Ga-rich films with no In.", "r²SCAN": 2.05, "LAK": 1.94, "HSE06": 2.11}, {"note": "Its form is shallow in r²SCAN, and may ionise in a larger cell. Its form is of a sort that in HSE06 is almost never as stable as charge +1, except in Ga-rich films with no In."}, {"member": "cell 7, site 140, O 79 (GaZn3)", "note": "Its form lies over another that a wider search found at its site. Its form is of a sort that in HSE06 is almost never as stable as charge +1, except in Ga-rich films with no In.", "r²SCAN": 2.04, "LAK": 2.02}]}, {"quantity": "the size of ¹⁷O's C_Q at the most changed O within 4 Å at charge +1, in MHz", "methods_and_checks": ["Plane-wave PAW DFT in VASP 6.6.1, with the potentials In_d, Ga_d_GW, Zn, O and H, at 450 eV, in a periodic amorphous cell of about 72 metal atoms, made self-consistent at the one k-point (¼, ¼, ¼). Each run begins with a rough one in PBEsol, which in a charged cell gives a BRMIX warning, as it starts from neutral atoms. Every run is a single point at a structure that r²SCAN relaxed in our DFT code, in a cell that a learned potential had quenched. A defect's structure is a minimum from a search about one site. It needn't be the lowest there, nor its charge the stable one. The cell has one defect for about 100 O, and a uniform background cancels any charge. Its O are matched to the perfect film's by the least movement, which also names any vacant site, and a distance from the defect is from the nearest of that site and its H. r²SCAN and LAK are meta-GGAs, and HSE06 is a screened hybrid. A quadrupole coupling, as NMR sees it, is C_Q = eQV_zz/h, where V_zz is the largest principal value in size of the electric field gradient at the nucleus, with the atoms at rest and no spin. η is that tensor's asymmetry, from 0 to 1, and near 1 the sign of C_Q means little. Phys. 116, 1328, 2018), the last good to 8%. The cores are frozen, so their polarisation is left out. The atoms described are any H, any hydroxyl's O, the nearest metal to any H on metal and, where electrons are trapped, the nearby metal or pair of metals whose spheres gain most s electrons in r²SCAN. Beside an H, those must also match the metals that hold the electrons in our DFT code. If that leaves no O or no metal, the most changed one is added, which is that within 4 Å whose 1s level the defect moves most, up or down. In, Ga and Zn count as bonded to O within 2.65, 2.35 and 2.5 Å, and to H within 2.45, 2.2 and 2.25, and H to O within 1.3. Against PySCF's r²SCAN with all electrons in 11 small molecules, the gradients at In, Ga and Zn were on average 10 to 12% too small with the usual potentials, and 2 to 4% with semicore ones, which free the next s and p shells. With either they were about 4% too small at O, and 3% too large at H. In four cells of amorphous InGaZnO₄, semicore potentials raised In's by 10%, Ga's by 9% and Zn's by 4%. No value here is corrected for that. In five defects' cells with the usual potentials, a cutoff of 600 eV or four k-points moved an element's in r²SCAN by under 1% on average. No larger cell was tried, and no second code has repeated a film. Against seven measured couplings of Zn, Ga and O in crystalline oxides and hydroxides, r²SCAN's median miss was 20%, which misses our bar of 15%, LAK's 20% and HSE06's 18%. r²SCAN's were 20 to 26% too small at three Ga, 43% at the one Zn, and up to 17% too large at three O. With semicore potentials, which we tried afterwards, its median miss was 18%. We found none at In or H, or in a film."], "members": [{"member": "cell 1, site 117, O 89 (GaZn2)", "note": "Its form leaves a lasting rearrangement of the film.", "r²SCAN": 3.43, "LAK": 3.18, "HSE06": 3.56}, {"member": "cell 1, site 123, O 103 (GaZn2)", "r²SCAN": 4.45, "LAK": 4.12, "HSE06": 4.62}, {"member": "cell 1, site 154, O 126 (GaZn2)", "r²SCAN": 5.98, "LAK": 5.55, "HSE06": 6.16}, {"member": "cell 2, site 108, O 145 (GaZn3)", "note": "Its form leaves a lasting rearrangement of the film.", "r²SCAN": 1.63, "LAK": 1.71, "HSE06": 1.67}, {"member": "cell 2, site 131, O 76 (GaZn3)", "note": "Its form leaves a lasting rearrangement of the film.", "r²SCAN": 2.76, "LAK": 2.61, "HSE06": 2.88}, {"member": "cell 3, site 113, O 82 (Ga2Zn)", "note": "Its form leaves a lasting rearrangement of the film.", "r²SCAN": 4.65, "LAK": 4.35, "HSE06": 4.83}, {"member": "cell 3, site 124, O 93 (GaZn3)", "r²SCAN": 2.09, "HSE06": 2.2}, {"member": "cell 3, site 96, O 89 (GaZn3)", "note": "Its form leaves a lasting rearrangement of the film.", "r²SCAN": 2.13, "LAK": 2.15, "HSE06": 2.15}, {"member": "cell 4, site 104, O 89 (Zn4)", "note": "Its form lies over another that a wider search found at its site.", "r²SCAN": 3.29, "LAK": 3.15, "HSE06": 3.35}, {"member": "cell 4, site 120, O 92 (GaZn3)", "r²SCAN": 2.75, "LAK": 2.63, "HSE06": 2.86}, {"member": "cell 4, site 75, O 89 (Ga3)", "note": "Its form leaves a lasting rearrangement of the film.", "r²SCAN": 5.56, "LAK": 5.2, "HSE06": 5.76}, {"member": "cell 5, site 113, O 80 (GaZn3)", "r²SCAN": 3.22, "LAK": 3.08, "HSE06": 3.34}, {"member": "cell 5, site 116, O 139 (Ga2Zn2)", "r²SCAN": 1.75, "LAK": 1.66, "HSE06": 1.86}, {"member": "cell 5, site 138, O 75 (Ga2Zn)", "r²SCAN": 3.94, "LAK": 3.65, "HSE06": 4.11}, {"member": "cell 6, site 126, O 101 (GaZn3)", "r²SCAN": 2.47, "LAK": 2.35, "HSE06": 2.6}, {"member": "cell 6, site 147, O 135 (GaZn3)", "r²SCAN": 3.01, "LAK": 2.86, "HSE06": 3.14}, {"member": "cell 6, site 73, O 99 (GaZn2)", "r²SCAN": 5.51, "LAK": 5.11, "HSE06": 5.73}, {"member": "cell 7, site 107, O 132 (Zn4)", "note": "Its form leaves a lasting rearrangement of the film.", "r²SCAN": 1.87, "LAK": 1.86, "HSE06": 1.85}, {"r²SCAN": 4.45, "LAK": 4.24, "HSE06": 4.5}, {"member": "cell 7, site 140, O 143 (GaZn3)", "r²SCAN": 2.15, "LAK": 2.08, "HSE06": 2.2}]}, {"quantity": "the size of ⁶⁷Zn's C_Q at a metal with a share of the trapped electrons at charge −1 (with two electrons trapped on metals), in MHz", "methods_and_checks": ["Plane-wave PAW DFT in VASP 6.6.1, with the potentials In_d, Ga_d_GW, Zn, O and H, at 450 eV, in a periodic amorphous cell of about 72 metal atoms, made self-consistent at the one k-point (¼, ¼, ¼). Each run begins with a rough one in PBEsol, which in a charged cell gives a BRMIX warning, as it starts from neutral atoms. Every run is a single point at a structure that r²SCAN relaxed in our DFT code, in a cell that a learned potential had quenched. A defect's structure is a minimum from a search about one site. It needn't be the lowest there, nor its charge the stable one. The cell has one defect for about 100 O, and a uniform background cancels any charge. Its O are matched to the perfect film's by the least movement, which also names any vacant site, and a distance from the defect is from the nearest of that site and its H. r²SCAN and LAK are meta-GGAs, and HSE06 is a screened hybrid. A quadrupole coupling, as NMR sees it, is C_Q = eQV_zz/h, where V_zz is the largest principal value in size of the electric field gradient at the nucleus, with the atoms at rest and no spin. η is that tensor's asymmetry, from 0 to 1, and near 1 the sign of C_Q means little. Phys. 116, 1328, 2018), the last good to 8%. The cores are frozen, so their polarisation is left out. The atoms described are any H, any hydroxyl's O, the nearest metal to any H on metal and, where electrons are trapped, the nearby metal or pair of metals whose spheres gain most s electrons in r²SCAN. Beside an H, those must also match the metals that hold the electrons in our DFT code. If that leaves no O or no metal, the most changed one is added, which is that within 4 Å whose 1s level the defect moves most, up or down. In, Ga and Zn count as bonded to O within 2.65, 2.35 and 2.5 Å, and to H within 2.45, 2.2 and 2.25, and H to O within 1.3. Against PySCF's r²SCAN with all electrons in 11 small molecules, the gradients at In, Ga and Zn were on average 10 to 12% too small with the usual potentials, and 2 to 4% with semicore ones, which free the next s and p shells. With either they were about 4% too small at O, and 3% too large at H. In four cells of amorphous InGaZnO₄, semicore potentials raised In's by 10%, Ga's by 9% and Zn's by 4%. No value here is corrected for that. In five defects' cells with the usual potentials, a cutoff of 600 eV or four k-points moved an element's in r²SCAN by under 1% on average. No larger cell was tried, and no second code has repeated a film. Against seven measured couplings of Zn, Ga and O in crystalline oxides and hydroxides, r²SCAN's median miss was 20%, which misses our bar of 15%, LAK's 20% and HSE06's 18%. r²SCAN's were 20 to 26% too small at three Ga, 43% at the one Zn, and up to 17% too large at three O. With semicore potentials, which we tried afterwards, its median miss was 18%. We found none at In or H, or in a film."], "members": [{"member": "cell 1, site 117, Zn 55 (3 O)", "note": "Its form lies over another that a wider search found at its site. Its form is of a sort that in HSE06 is almost never as stable as charge +1, except in Ga-rich films with no In.", "r²SCAN": 18.3, "LAK": 18.9, "HSE06": 18.9}, {"member": "cell 1, site 123, Zn 29 (3 O)", "note": "Its form lies over another that a wider search found at its site. Its form is of a sort that in HSE06 is almost never as stable as charge +1, except in Ga-rich films with no In.", "r²SCAN": 20.9, "LAK": 21.5, "HSE06": 22.2}, {"member": "cell 1, site 123, Zn 66 (2 O)", "note": "Its form lies over another that a wider search found at its site. Its form is of a sort that in HSE06 is almost never as stable as charge +1, except in Ga-rich films with no In.", "r²SCAN": 43.8, "LAK": 44.7, "HSE06": 44.8}, {"member": "cell 1, site 154, Zn 55 (3 O)", "note": "Its form is of a sort that in HSE06 is almost never as stable as charge +1, except in Ga-rich films with no In.", "r²SCAN": 18.9, "LAK": 19.7}, {"member": "cell 2, site 108, Zn 68 (3 O)", "note": "Its form leaves a lasting rearrangement of the film. Its form is of a sort that in HSE06 is almost never as stable as charge +1, except in Ga-rich films with no In.", "r²SCAN": 24.4, "LAK": 25.3, "HSE06": 26.0}, {"note": "Its form is shallow in r²SCAN, and may ionise in a larger cell. Its form lies over another that a wider search found at its site. Its form is of a sort that in HSE06 is almost never as stable as charge +1, except in Ga-rich films with no In.", "r²SCAN": 13.1, "HSE06": 14.0}, {"note": "Its form is shallow in r²SCAN, and may ionise in a larger cell. Its form lies over another that a wider search found at its site. Its form is of a sort that in HSE06 is almost never as stable as charge +1, except in Ga-rich films with no In.", "r²SCAN": 16.5, "LAK": 17.2, "HSE06": 17.7}, {"note": "Its form is shallow in r²SCAN, and may ionise in a larger cell. Its form lies over another that a wider search found at its site. Its form is of a sort that in HSE06 is almost never as stable as charge +1, except in Ga-rich films with no In.", "r²SCAN": 30.6, "LAK": 31.6, "HSE06": 32.8}, {"note": "Its form is shallow in r²SCAN, and may ionise in a larger cell. Its form lies over another that a wider search found at its site. Its form is of a sort that in HSE06 is almost never as stable as charge +1, except in Ga-rich films with no In.", "r²SCAN": 12.8, "LAK": 12.4, "HSE06": 12.0}, {"member": "cell 3, site 113, Zn 36 (3 O)", "note": "Its form is of a sort that in HSE06 is almost never as stable as charge +1, except in Ga-rich films with no In.", "LAK": 19.0, "HSE06": 19.6}, {"member": "cell 3, site 113, Zn 54 (2 O)", "note": "Its form is of a sort that in HSE06 is almost never as stable as charge +1, except in Ga-rich films with no In.", "r²SCAN": 38.9, "LAK": 40.0, "HSE06": 40.2}, {"member": "cell 3, site 124, Zn 34 (3 O)", "note": "Its form is of a sort that in HSE06 is almost never as stable as charge +1, except in Ga-rich films with no In.", "r²SCAN": 18.6, "LAK": 19.5, "HSE06": 19.3}, {"member": "cell 3, site 96, Zn 35 (3 O)", "note": "Its form is shallow in r²SCAN, and may ionise in a larger cell. Its form lies over another that a wider search found at its site. Its form is of a sort that in HSE06 is almost never as stable as charge +1, except in Ga-rich films with no In.", "r²SCAN": 17.9, "LAK": 18.4, "HSE06": 18.6}, {"member": "cell 3, site 96, Zn 37 (3 O)", "note": "Its form is shallow in r²SCAN, and may ionise in a larger cell. Its form lies over another that a wider search found at its site. Its form is of a sort that in HSE06 is almost never as stable as charge +1, except in Ga-rich films with no In.", "r²SCAN": 30.9, "LAK": 31.7, "HSE06": 32.3}, {"member": "cell 4, site 104, Zn 41 (3 O)", "note": "Its form lies over another that a wider search found at its site. Its form is of a sort that in HSE06 is almost never as stable as charge +1, except in Ga-rich films with no In.", "r²SCAN": 16.9, "LAK": 17.8, "HSE06": 18.2}, {"member": "cell 4, site 104, Zn 62 (3 O)", "note": "Its form lies over another that a wider search found at its site. Its form is of a sort that in HSE06 is almost never as stable as charge +1, except in Ga-rich films with no In.", "r²SCAN": 27.8, "LAK": 28.7, "HSE06": 28.9}, {"member": "cell 5, site 113, Zn 44 (3 O)", "note": "Its form lies over another that a wider search found at its site. Its form is of a sort that in HSE06 is almost never as stable as charge +1, except in Ga-rich films with no In.", "r²SCAN": 24.8, "LAK": 25.6, "HSE06": 25.6}, {"member": "cell 5, site 116, Zn 46 (3 O)", "note": "Its form lies over another that a wider search found at its site. Its form is of a sort that in HSE06 is almost never as stable as charge +1, except in Ga-rich films with no In.", "r²SCAN": 23.4, "LAK": 24.4, "HSE06": 25.0}, {"member": "cell 6, site 126, Zn 38 (3 O)", "note": "Its form leaves a lasting rearrangement of the film. Its form is of a sort that in HSE06 is almost never as stable as charge +1, except in Ga-rich films with no In.", "r²SCAN": 21.1, "LAK": 21.9, "HSE06": 21.8}, {"member": "cell 6, site 147, Zn 45 (3 O)", "note": "Its form is of a sort that in HSE06 is almost never as stable as charge +1, except in Ga-rich films with no In.", "r²SCAN": 33.0, "LAK": 33.7, "HSE06": 33.9}, {"member": "cell 6, site 73, Zn 46 (2 O and 1 H)", "note": "Its form lies over another that a wider search found at its site. Its form is of a sort that in HSE06 is almost never as stable as charge +1, except in Ga-rich films with no In.", "r²SCAN": 24.6, "LAK": 25.3, "HSE06": 25.6}, {"member": "cell 7, site 107, Zn 36 (3 O)", "note": "Its form is of a sort that in HSE06 is almost never as stable as charge +1, except in Ga-rich films with no In.", "LAK": 29.2, "HSE06": 29.7}, {"member": "cell 7, site 107, Zn 57 (3 O)", "note": "Its form is of a sort that in HSE06 is almost never as stable as charge +1, except in Ga-rich films with no In.", "r²SCAN": 34.1, "LAK": 34.7, "HSE06": 34.9}, {"member": "cell 7, site 140, Zn 63 (2 O)", "note": "Its form lies over another that a wider search found at its site. Its form is of a sort that in HSE06 is almost never as stable as charge +1, except in Ga-rich films with no In.", "r²SCAN": 41.5, "LAK": 42.0, "HSE06": 42.1}, {"member": "cell 7, site 140, Zn 71 (3 O)", "note": "Its form lies over another that a wider search found at its site. Its form is of a sort that in HSE06 is almost never as stable as charge +1, except in Ga-rich films with no In.", "r²SCAN": 14.4, "LAK": 14.9}]}, {"quantity": "the size of ⁶⁷Zn's C_Q at the nearest metal to an H on metal at charge −1 (with two electrons trapped on metals), in MHz", "methods_and_checks": ["Plane-wave PAW DFT in VASP 6.6.1, with the potentials In_d, Ga_d_GW, Zn, O and H, at 450 eV, in a periodic amorphous cell of about 72 metal atoms, made self-consistent at the one k-point (¼, ¼, ¼). Each run begins with a rough one in PBEsol, which in a charged cell gives a BRMIX warning, as it starts from neutral atoms. Every run is a single point at a structure that r²SCAN relaxed in our DFT code, in a cell that a learned potential had quenched. A defect's structure is a minimum from a search about one site. It needn't be the lowest there, nor its charge the stable one. The cell has one defect for about 100 O, and a uniform background cancels any charge. Its O are matched to the perfect film's by the least movement, which also names any vacant site, and a distance from the defect is from the nearest of that site and its H. r²SCAN and LAK are meta-GGAs, and HSE06 is a screened hybrid. A quadrupole coupling, as NMR sees it, is C_Q = eQV_zz/h, where V_zz is the largest principal value in size of the electric field gradient at the nucleus, with the atoms at rest and no spin. η is that tensor's asymmetry, from 0 to 1, and near 1 the sign of C_Q means little. Phys. 116, 1328, 2018), the last good to 8%. The cores are frozen, so their polarisation is left out. The atoms described are any H, any hydroxyl's O, the nearest metal to any H on metal and, where electrons are trapped, the nearby metal or pair of metals whose spheres gain most s electrons in r²SCAN. Beside an H, those must also match the metals that hold the electrons in our DFT code. If that leaves no O or no metal, the most changed one is added, which is that within 4 Å whose 1s level the defect moves most, up or down. In, Ga and Zn count as bonded to O within 2.65, 2.35 and 2.5 Å, and to H within 2.45, 2.2 and 2.25, and H to O within 1.3. Against PySCF's r²SCAN with all electrons in 11 small molecules, the gradients at In, Ga and Zn were on average 10 to 12% too small with the usual potentials, and 2 to 4% with semicore ones, which free the next s and p shells. With either they were about 4% too small at O, and 3% too large at H. In four cells of amorphous InGaZnO₄, semicore potentials raised In's by 10%, Ga's by 9% and Zn's by 4%. No value here is corrected for that. In five defects' cells with the usual potentials, a cutoff of 600 eV or four k-points moved an element's in r²SCAN by under 1% on average. No larger cell was tried, and no second code has repeated a film. Against seven measured couplings of Zn, Ga and O in crystalline oxides and hydroxides, r²SCAN's median miss was 20%, which misses our bar of 15%, LAK's 20% and HSE06's 18%. r²SCAN's were 20 to 26% too small at three Ga, 43% at the one Zn, and up to 17% too large at three O. With semicore potentials, which we tried afterwards, its median miss was 18%. We found none at In or H, or in a film."], "members": [{"member": "cell 1, site 123, from a later search, Zn 59 (3 O and 1 H)", "note": "Its form is shallow in r²SCAN, and may ionise in a larger cell. Its form is of a sort that in HSE06 is almost never as stable as charge +1, except in Ga-rich films with no In.", "r²SCAN": 17.8, "LAK": 17.9, "HSE06": 18.3}, {"member": "cell 2, site 131, Zn 41 (3 O and 1 H)", "note": "Its form lies over another that a wider search found at its site. Its form is of a sort that in HSE06 is almost never as stable as charge +1, except in Ga-rich films with no In.", "r²SCAN": 19.4, "LAK": 19.8, "HSE06": 19.8}, {"note": "Its form is shallow in r²SCAN, and may ionise in a larger cell. Its form lies over another that a wider search found at its site. Its form is of a sort that in HSE06 is almost never as stable as charge +1, except in Ga-rich films with no In.", "r²SCAN": 31.9, "LAK": 32.4, "HSE06": 32.6}, {"note": "Its form is shallow in r²SCAN, and may ionise in a larger cell. Its form lies over another that a wider search found at its site. Its form is of a sort that in HSE06 is almost never as stable as charge +1, except in Ga-rich films with no In.", "r²SCAN": 36.1, "LAK": 37.1, "HSE06": 37.0}, {"member": "cell 3, site 124, Zn 24 (3 O and 1 H)", "note": "Its form is of a sort that in HSE06 is almost never as stable as charge +1, except in Ga-rich films with no In.", "r²SCAN": 11.7, "LAK": 12.0, "HSE06": 12.4}, {"member": "cell 4, site 104, Zn 40 (2 O and 1 H)", "note": "Its form lies over another that a wider search found at its site. Its form is of a sort that in HSE06 is almost never as stable as charge +1, except in Ga-rich films with no In.", "r²SCAN": 31.6, "LAK": 31.4, "HSE06": 32.2}, {"member": "cell 4, site 120, Zn 39 (3 O and 1 H)", "note": "Its form is shallow in r²SCAN, and may ionise in a larger cell. Its form leaves a lasting rearrangement of the film. Its form lies over another that a wider search found at its site. Its form is of a sort that in HSE06 is almost never as stable as charge +1, except in Ga-rich films with no In.", "r²SCAN": 17.3, "LAK": 17.9, "HSE06": 18.3}, {"member": "cell 4, site 75, Zn 40 (3 O and 1 H)", "note": "Its form is of a sort that in HSE06 is almost never as stable as charge +1, except in Ga-rich films with no In.", "r²SCAN": 29.4, "LAK": 29.7, "HSE06": 29.9}, {"member": "cell 5, site 113, Zn 32 (3 O and 1 H)", "note": "Its form lies over another that a wider search found at its site. Its form is of a sort that in HSE06 is almost never as stable as charge +1, except in Ga-rich films with no In.", "r²SCAN": 35.5, "LAK": 36.3, "HSE06": 36.5}, {"member": "cell 5, site 138, Zn 66 (2 O and 1 H)", "note": "Its form is of a sort that in HSE06 is almost never as stable as charge +1, except in Ga-rich films with no In.", "r²SCAN": 56.0, "LAK": 56.2, "HSE06": 56.6}, {"member": "cell 6, site 126, Zn 59 (3 O and 1 H)", "note": "Its form leaves a lasting rearrangement of the film. Its form is of a sort that in HSE06 is almost never as stable as charge +1, except in Ga-rich films with no In.", "r²SCAN": 15.5, "LAK": 16.0, "HSE06": 16.1}, {"member": "cell 6, site 147, Zn 32 (3 O and 1 H)", "note": "Its form is of a sort that in HSE06 is almost never as stable as charge +1, except in Ga-rich films with no In.", "r²SCAN": 18.9, "LAK": 19.5, "HSE06": 19.7}, {"member": "cell 6, site 73, Zn 50 (3 O and 1 H)", "note": "Its form lies over another that a wider search found at its site. Its form is of a sort that in HSE06 is almost never as stable as charge +1, except in Ga-rich films with no In.", "r²SCAN": 7.1, "LAK": 7.2, "HSE06": 7.3}], "agreement": {"margin": 0.2, "all methods": {"on_each_member's_sign": {"agree": 13, "disagree": 0}, "on_each_pair's_order": {"agree": 76, "disagree": 0, "too_close_to_tell": 2}}, "LAK against r²SCAN": {"on_each_member's_sign": {"agree": 13, "disagree": 0}, "on_each_pair's_order": {"agree": 77, "disagree": 0, "too_close_to_tell": 1}, "mean_difference": 0.4, "mean_absolute_difference_as_percent_of_the_mean_size": 1.7, "mean_absolute_difference_in_changes_between_members_as_percent_of_their_mean_size": 2.5}, "HSE06 against r²SCAN": {"on_each_member's_sign": {"agree": 13, "disagree": 0}, "on_each_pair's_order": {"agree": 76, "disagree": 0, "too_close_to_tell": 2}, "mean_difference": 0.654, "mean_absolute_difference_as_percent_of_the_mean_size": 2.6, "mean_absolute_difference_in_changes_between_members_as_percent_of_their_mean_size": 1.8}}}, {"quantity": "the size of ⁶⁷Zn's C_Q at the nearest metal to an H on metal at charge +1, in MHz", "methods_and_checks": ["Plane-wave PAW DFT in VASP 6.6.1, with the potentials In_d, Ga_d_GW, Zn, O and H, at 450 eV, in a periodic amorphous cell of about 72 metal atoms, made self-consistent at the one k-point (¼, ¼, ¼). Each run begins with a rough one in PBEsol, which in a charged cell gives a BRMIX warning, as it starts from neutral atoms. Every run is a single point at a structure that r²SCAN relaxed in our DFT code, in a cell that a learned potential had quenched. A defect's structure is a minimum from a search about one site. It needn't be the lowest there, nor its charge the stable one. The cell has one defect for about 100 O, and a uniform background cancels any charge. Its O are matched to the perfect film's by the least movement, which also names any vacant site, and a distance from the defect is from the nearest of that site and its H. r²SCAN and LAK are meta-GGAs, and HSE06 is a screened hybrid. A quadrupole coupling, as NMR sees it, is C_Q = eQV_zz/h, where V_zz is the largest principal value in size of the electric field gradient at the nucleus, with the atoms at rest and no spin. η is that tensor's asymmetry, from 0 to 1, and near 1 the sign of C_Q means little. Phys. 116, 1328, 2018), the last good to 8%. The cores are frozen, so their polarisation is left out. The atoms described are any H, any hydroxyl's O, the nearest metal to any H on metal and, where electrons are trapped, the nearby metal or pair of metals whose spheres gain most s electrons in r²SCAN. Beside an H, those must also match the metals that hold the electrons in our DFT code. If that leaves no O or no metal, the most changed one is added, which is that within 4 Å whose 1s level the defect moves most, up or down. In, Ga and Zn count as bonded to O within 2.65, 2.35 and 2.5 Å, and to H within 2.45, 2.2 and 2.25, and H to O within 1.3. Against PySCF's r²SCAN with all electrons in 11 small molecules, the gradients at In, Ga and Zn were on average 10 to 12% too small with the usual potentials, and 2 to 4% with semicore ones, which free the next s and p shells. With either they were about 4% too small at O, and 3% too large at H. In four cells of amorphous InGaZnO₄, semicore potentials raised In's by 10%, Ga's by 9% and Zn's by 4%. No value here is corrected for that. In five defects' cells with the usual potentials, a cutoff of 600 eV or four k-points moved an element's in r²SCAN by under 1% on average. No larger cell was tried, and no second code has repeated a film. Against seven measured couplings of Zn, Ga and O in crystalline oxides and hydroxides, r²SCAN's median miss was 20%, which misses our bar of 15%, LAK's 20% and HSE06's 18%. r²SCAN's were 20 to 26% too small at three Ga, 43% at the one Zn, and up to 17% too large at three O. With semicore potentials, which we tried afterwards, its median miss was 18%. We found none at In or H, or in a film."], "members": [{"member": "cell 3, site 113, Zn 36 (3 O and 1 H)", "note": "Its form leaves a lasting rearrangement of the film.", "r²SCAN": 13.0, "LAK": 13.3, "HSE06": 13.6}, {"member": "cell 3, site 96, Zn 37 (3 O and 1 H)", "note": "Its form leaves a lasting rearrangement of the film.", "r²SCAN": 19.8, "LAK": 19.8, "HSE06": 20.3}, {"member": "cell 4, site 104, Zn 41 (3 O and 1 H)", "note": "Its form lies over another that a wider search found at its site.", "r²SCAN": 15.2, "LAK": 15.7, "HSE06": 15.8}, {"member": "cell 4, site 120, Zn 39 (3 O and 1 H)", "r²SCAN": 19.0, "LAK": 19.6}]}]}